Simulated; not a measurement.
{"formula": "V2MnIr3", "space_group": "Cmmm", "property": "orbital make-up of the electronic states", "method": {"name": "r²SCAN, with Löwdin's projections of the states", "program": "our DFT code", "known_error": "In our tests on 61 crystals, our DFT code and VASP agreed within 0.05 eV on a centre and 1 point on a share nine times in ten, but another choice of orbitals often changes a share by 10 to 60% of itself, and typically moves a centre by 0.1 eV, or by 0.3 for an early metal's d and 0.7 for a metal's p."}, "notes": ["Our DFT code projects the states on free atoms' orbitals, made orthogonal by Löwdin's method, and our own script averages over energy, so counts and shares are approximate.", "A shell's centre is the mean energy of the middle 80% of its filled states, over all its element's atoms, and its marks are the means around their 10% and 90% points. Its count includes its share of the bonds, so a formally empty shell has one too.", "Energies are from the Fermi level, and states are counted down to −12 eV, or −17 for V 3d. A shell may have gaps between its marks, so its centre is a mean and needn't be a level. Weight in a distant band can pull a mark far out, and the centre too.", "Densities of states are of both spins, and are converged to about 5%, except beside narrow peaks and in dips. Those at the Fermi level are averaged over about 0.1 eV, so beside a steep edge they take in its tail.", "The rest of the states lies in shells that aren't named, such as most elements' outer s, or in no orbital, as between the atoms. Most metals' empty p shells aren't projected on, so their neighbours' counts and shares take in part of that weight.", "These states are calculated without spin–orbit coupling, which would split Ir 5d.", "The remaining notes are on the crystal's structure and ground state.", "r²SCAN can give a metal moments that are too large, or that the real one lacks, and can choose the wrong order."], "values": {"filled_shells": {"V 3d": {"electrons_per_atom": 3.8, "centre_eV": -2.37, "lower_mark_eV": -5.3, "upper_mark_eV": -0.4}, "Mn 3d": {"electrons_per_atom": 5.6, "centre_eV": -2.85, "lower_mark_eV": -5.1, "upper_mark_eV": -0.9}, "Ir 5d": {"electrons_per_atom": 8.0, "centre_eV": -3.45, "lower_mark_eV": -5.6, "upper_mark_eV": -1.1}}, "states_at_the_fermi_level_per_eV_per_atom": 0.58, "mean_states_per_eV_per_atom_in_ranges_from_the_fermi_level": {"−1.5 to 0 eV": 0.95, "−0.3 to 0 eV": 0.71, "0 to 0.3 eV": 0.52, "0 to 1.5 eV": 0.94}, "shares_at_the_fermi_level_percent": {"V 3d": 44, "Ir 5d": 33, "Mn 3d": 12, "the rest": 11}, "states_at_the_fermi_level_per_eV_per_atom_of_its_element": {"V 3d": 0.76, "Mn 3d": 0.42, "Ir 5d": 0.39}}, "structure": {"cell": {"a": 3.894, "b": 11.737, "c": 3.6}, "sites": [["V", "4i", 0, 0.3322, 0], ["Mn", "2a", 0, 0, 0], ["Ir", "2c", 0.5, 0, 0.5], ["Ir", "4j", 0, 0.1674, 0.5]], "relaxed_in": "r²SCAN", "starting_structure": "a calculated one from the Alexandria database"}, "ground_state": {"method": "r²SCAN", "program": "our DFT code", "energy_above_hull_meV_per_atom": 11, "magnetic_order": "ferrimagnetic"}, "notes_on_the_results": {"notes": ["Within 1.5 eV of the Fermi level the density of states, per eV and atom and averaged over about 0.1 eV, is highest (1.63) at +1.05 eV. Within 1.5 eV of the Fermi level it is lowest (0.52) at +0.20 eV."]}, "run_times": {"this_property": ["Our DFT code, r²SCAN single point with density of states (6 atoms, 10×10×10 k-mesh, 18×18×18 k-mesh for the density of states, spin-polarised): 47 s on 16 vCPUs (AMD EPYC)."]}}